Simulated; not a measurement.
{"formula": "CaScGe2", "space_group": "Amm2", "property": "relaxed structure and formation energy", "method": {"name": "r²SCAN", "program": "dft", "known_error": "On alloys and other crystals with few anions or none in our tests, it missed measured formation enthalpies by 0.05 eV per atom and volumes by 1.5% on average. Its competing phases and elements may have used any of our builds. Put on one zero, their energies agreed within 0.13 meV per atom in nine of ten, but about one magnetic run in fifty ended in another state."}, "notes": ["A learned potential took the relaxation's first steps, and DFT finished it. No distortion of lower symmetry was looked for, except any that an order of spins or orbitals brings, so the crystal may be unstable against one.", "The hull is built from a list of measured and predicted phases of these elements, in the same method. Most of those were relaxed by a learned potential and then loosely by DFT, which in a few left the potential's cell as it was.", "In our tests the cohesive energies of 22 transition metals missed by 0.4 eV per atom on average, and a compound carries its elements' errors in proportion.", "The states at the Fermi level are averaged over about 0.1 eV.", "A label such as Ge1 counts that element's sites, in the structure's order.", "The formation energy is relative to fcc Ca, hcp Sc (ferromagnetic in r²SCAN, unlike the real metal; the moments lower that metal by about 40 meV per Sc atom) and diamond Ge.", "Our list of phases has no other structure of this formula, so none was compared."], "structure": {"cell": {"a": 3.853, "b": 4.249, "c": 10.546}, "sites": [["Ca", "2a", 0, 0, 0], ["Sc", "2b", 0.5, 0, 0.2727], ["Ge", "2a", 0, 0, 0.7271], ["Ge", "2b", 0.5, 0, 0.5644]], "relaxed_in": "r²SCAN", "before_relaxation": {"source": "a guess, made by putting other elements into a known structure and scaling its cell", "space_group": "Amm2", "cell": {"a": 3.852, "b": 4.324, "c": 10.538}, "sites": [["Ca", "2a", 0, 0, 0], ["Sc", "2b", 0.5, 0, 0.2762], ["Ge", "2a", 0, 0, 0.7125], ["Ge", "2b", 0.5, 0, 0.5583]]}}, "values": {"formation_energy_eV_per_atom": -0.722, "energy_above_hull_meV_per_atom": 104, "cohesive_energy_eV_per_atom": 4.19, "band_gap_eV": 0.0, "states_at_fermi_level_per_eV_per_atom": 0.57, "unenhanced_sommerfeld_coefficient_mJ_per_K2_per_mol_of_atoms": 1.34, "density_g_per_cm3": 4.43, "volume_Å3_per_atom": 21.58, "magnetic_order": "none", "dimensions_of_bonding": 3, "is_polar": true, "nearest_neighbours_Å": {"Ge–Ge": 2.58, "Ca–Ge": 2.88, "Sc–Ge": 2.91}, "neighbours": {"Ca": "7 Ge (1 at 2.88, 4 at 2.95 and 2 at 3.20 Å) and 2 Sc at 3.46 Å", "Sc": "7 Ge (4 at 2.91, 2 at 3.06 and 1 at 3.08 Å) and 2 Ca at 3.46 Å", "Ge1": "2 Ge at 2.58 Å (97° apart), 3 Ca (1 at 2.88 and 2 at 3.20 Å) and 4 Sc at 2.91 Å", "Ge2": "2 Ge at 2.58 Å (97° apart), 4 Ca at 2.95 Å and 3 Sc (2 at 3.06 and 1 at 3.08 Å)"}, "shortest_distances_of_other_pairs_Å": {"Ca–Ca": 3.85, "Sc–Sc": 3.85}, "lowest_mixture_of_other_formulas": [{"formula": "CaGe", "space_group": "Cmcm", "share_of_atoms": 0.5, "formation_energy_eV_per_atom": -0.757, "structure_is_from": "the Materials Project"}, {"formula": "ScGe", "space_group": "Cmcm", "share_of_atoms": 0.5, "formation_energy_eV_per_atom": -0.895, "structure_is_from": "the Materials Project"}], "energy_above_that_mixture_meV_per_atom": 104}, "notes_on_the_results": {"notes": ["No lower state came from starting with parallel or opposed spins."]}, "run_times": {"relaxation_and_ground_state": ["The learned potential PET-MAD, first guess at the structure, which DFT may not use (4 atoms): 11 s on 4 vCPUs (AMD EPYC).", "r²SCAN single point, 8 runs: from 7 s (4 atoms, 576 k-points, light settings) to 18 s (8 atoms, 240 k-points, spin-polarised, light settings) on 4 vCPUs (AMD EPYC), summing to 99 s.", "r²SCAN single point, 2 runs (8 atoms, spin-polarised, light settings): 10 s (240 k-points) and 11 s (288 k-points) on 16 vCPUs (AMD EPYC).", "r²SCAN relaxation (4 atoms, 448 k-points, 5 steps): 14 s on 4 vCPUs (AMD EPYC).", "r²SCAN relaxation (4 atoms, 2,496 k-points, 5 steps): 15 s on 16 vCPUs (AMD EPYC).", "r²SCAN single point with band energies (4 atoms, 480 k-points, bands at 401 k-points): 15 s on 4 vCPUs (AMD EPYC).", "Together these used 19 vCPU-minutes."]}}